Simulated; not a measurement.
{"title": "Selective deposition: binding and first reactions of Ru(cymene)(chd) [(1,3-cyclohexadiene)(p-cymene)ruthenium] on amorphous Ta₂O₅ with 4.7 OH per nm²", "notation": "A star marks what is bound to the surface. ·H marks a molecule or ligand that has taken up a hydrogen. cymene is p-cymene and chd is 1,3-cyclohexadiene.", "series": [{"series": "Selective deposition: Ru(cymene)(chd) [(1,3-cyclohexadiene)(p-cymene)ruthenium] on each surface", "what_changes": "the surface"}, {"series": "Selective deposition: each precursor on amorphous Ta₂O₅ with 4.7 OH per nm²", "what_changes": "the precursor"}], "method": {"slab": "The slab was cut from a glass that the learned potential PET-MAD-S 1.6 quenched from the melt, and that r²SCAN+rVV10 relaxed to zero stress. Its lower part is held, and carries three split water molecules. That potential placed the water, and annealed the slab, and r²SCAN+rVV10 then chose among several forms. For this record DFT relaxed all but the 49 held atoms of the slab's 102 (Ta₂₄H₁₂O₆₆), in a periodic cell of 11.13 by 11.42 Å at 92° (1.27 nm²) that is 35 Å high.", "dft": "Plane-wave PAW DFT, with a cutoff of 540 eV (around which the plane waves fade out), the Γ point alone, Gaussian smearing of 0.01 eV and a dipole correction. Each gas is one molecule in a box, at the same cutoff. Structures were converged on r²SCAN+rVV10's own forces, to 0.03 eV/Å unless a doubt says otherwise, by our optimiser, in which a learned potential only chooses the next point. Each energy is then a single point with a search for lower electronic states, magnetic ones included. The values in HSE06-D3(BJ), optB88-vdW, rev-vdW-DF2 and ωB97M-V are such single points on r²SCAN+rVV10's structures, and not those methods' own minima or saddles. ωB97M-V was run only where r²SCAN+rVV10 gives the slab a gap of over 1.2 eV in all the states concerned.", "search_for_poses": "Poses of the whole molecule were proposed by the learned potential PET-MAD-S 1.6.0 and another learned potential, from 240 starts and by brief heating. DFT relaxed 7 of the lowest. The bound state is the lowest that stayed whole, of those and of the reactions' own starts, and a lower one may exist.", "search_for_reactions": "The sorts of reaction were chosen by rule, from the molecule's groups and the face's sites. Each was searched with the potential PET-MAD (PET-MAD-S 1.6, learned from r²SCAN without spin), with D3(BJ) added, from many docked starts at a few sites of each kind and from the lowest poses, by climbing from half-made bonds and by driving them. A second search with a learned potential proposed further paths. DFT followed the likeliest paths of the likeliest sorts, going by their tops and by how firmly their products are held. A product is its own path's, and a lower one may lie at another site. A saddle has a negative curvature in DFT, and was followed down on both sides. No barrier was searched for between the gas, the bound state and a path's own start. A lower path, or another reaction altogether, may exist.", "warnings": "The optimiser's points go through the program's interface for dynamics, which can warn of a trajectory's energy whenever the search jumps to an unrelated structure. A real change of electronic state at a given structure shows against its single point, and is then listed as a doubt.", "states": "All of these are r²SCAN+rVV10's, unless a key names another method. An atom's number is its place in the cell, and a bonded neighbour is any atom within about 1.3 times the sum of the covalent radii, which at a saddle can be a mere contact. Energies count from the surface before the step, with any arriving gas far away. An imaginary wavenumber is from DFT's curvature along a direction that the optimiser's model gave, so its size is a lower limit. Atoms' moments are Hirshfeld's. A slab's gap and edges are those of the whole thin slab at its k-points, surface states and underside included, so they aren't the material's own. Where a molecule has no bound empty level, its LUMO is a state of its box. The dipole is the whole cell's, and is positive where its positive end is on top. Lists of vibrations hold the other atoms still, and so can give a smaller imaginary one. Positions are those of the molecule and the atoms that hold it, with the vacuum along +z."}, "known_errors": ["This method's transition states missed our check against measurements: r²SCAN+rVV10 put 18 of 19, mostly of small molecules on silicon and metals, lower against the gas than experiments do, and was off by 0.38 eV on average (76% of their mean size, or 3.7 decades in a rate at 250 °C), and rev-vdW-DF2 by 0.30 eV (59%). A second check judged r²SCAN+rVV10's mean errors by pass marks that we fixed beforehand. Its measurements are mostly of small molecules, and its desorptions mostly of weakly bound ones, near 200 K. The 55 free-energy barriers to desorption from metals were 22% off, mostly too high, which passes, but is no better than guessing one value for all (rev-vdW-DF2 was 30% off, mostly too low, and misses). Without Au and Ag r²SCAN+rVV10's error is 32%, which would miss. The 31 on bare oxides and graphite were 18% off, which passes (rev-vdW-DF2 was 29% off, and misses). The 20 prefactors of desorption were 1.5 decades off, mostly too high, which only just passes, but is no better than guessing one value for all. The 16 free-energy barriers to a first reaction on metals were 26% off, mostly too low, which misses (rev-vdW-DF2 was 26% off, mostly too low, and misses). The 14 free-energy barriers to a layer's decomposition on metals were 51% off, mostly too high, which misses, and is no better than guessing one value for all (rev-vdW-DF2 was 50% off, and misses). The worst was four times too high, in a perfect layer that left its fragments no free site, and 3 more layers gave no value. The 10 chances that a precursor reacts at a collision were 4.2 decades off, too high in 8, which misses, and is no better than guessing one value for all (rev-vdW-DF2 was 4.0 decades off, too high in 8, and misses). About half of those references are our estimates from the dose that saturates a face, whereas the calculation is for its best site. The 12 chances that H₂ or CH₄ reacts at a collision with a metal were 1.6 decades off, too high in 12, which passes (rev-vdW-DF2 was 1.0 decades off, too high in 10, and passes). The 43 full layers' densities were 27% off, which misses. On metals the outcome was right for 42 of 43 molecules that react on heating, and 18 of 27 that leave whole, which misses. Another 5 of its slowest cases hadn't ended. No rate was checked for a precursor of Mo, Ru or Hf, on a native oxide, or for any precursor on a layer.", "In r²SCAN+rVV10, 39 bound states moved by 0.02 eV on average (1% of the binding), and by 0.2 eV at most. The tops of 34 fastest reactions moved by 0.11 eV (11% of the barrier): four were lower by 0.1 to 0.5 eV, and three were higher, the worst by 0.8 and 1.2 eV. Once a slower reaction's top fell by 0.5 eV, which made it the fastest. Both searches share their potentials and their rules for sites, so they can miss the same path.", "Outside the rates, energies are electronic ones, extrapolated to no smearing, with no zero-point, thermal or entropy terms and no spin–orbit coupling. They hold for this slab and coverage, and the slab's size wasn't varied for this case.", "The face is one ideal slab, without steps, defects or impurities other than any that its description names, and it carries one such molecule in each cell.", "These are calculated steps on ideal slabs, and no forecast of whether or where a film grows, even where the methods agree. A rule that we built on such steps called 22 of 50 published cases of selective deposition rightly (44%), where always saying “no selectivity” gets 25.", "The Ta₂O₅ slab isn't in its lowest form. The values here count from the slab as it was prepared, unless they say otherwise."], "doubts": ["This is one patch of 1.3 nm² of one glass, whose sites differ from each other and from other patches'."], "binding": {"value": {"quantity": "adsorption energy, which is negative where it binds. With its sign turned it's the barrier to desorption, if none lies in the way of adsorption", "eV": {"r²SCAN+rVV10": -1.5, "HSE06-D3(BJ)": -1.72, "optB88-vdW": -1.63, "rev-vdW-DF2": -1.2, "ωB97M-V": -1.63}, "agreement": "The slab's 5 methods with dispersion agree on the sign, and span 0.52 eV, or 35% of r²SCAN+rVV10's value."}, "relaxed_poses_above_the_lowest_in_r²SCAN+rVV10_eV": "0.00, 0.01, 0.03, 0.03, 0.07, 0.11, 1.12. These are the relaxations' own energies, before any search for a lower magnetic state.", "shortest_distances_Å": {"its C to the face's Ta": 3.26}, "states": {"the surface alone": {"bonded_neighbours_Å": {"Ta60": "O50 1.83, O53 1.94, O78 1.96, O70 1.96, O69 1.98", "H99": "O82 0.96"}, "bader_charges_e": {"Ta60": 2.98, "H99": 0.62}, "gap_eV": {"r²SCAN+rVV10": 3.77, "HSE06-D3(BJ)": 4.87}, "band_edges_from_the_vacuum_eV": {"r²SCAN+rVV10": {"highest_filled": -6.63, "lowest_empty": -2.87}, "HSE06-D3(BJ)": {"highest_filled": -7.41, "lowest_empty": -2.54}}, "dipole_e_Å": 0.37}, "the free molecule": {"bonded_neighbours_Å": {"Ru103": "10 C at 2.12 to 2.25", "C112": "H126 1.08, C113 1.41, C110 1.42, Ru103 2.23", "C131": "H139 1.08, C132 1.43, C130 1.43, Ru103 2.12"}, "bader_charges_e": {"Ru103": 0.67, "C112": -0.08, "C131": -0.13}, "homo_lumo_gap_eV": {"r²SCAN+rVV10": 3.69, "HSE06-D3(BJ)": 4.35}}, "the bound molecule": {"bonded_neighbours_Å": {"Ta60": "O50 1.82, O53 1.95, O78 1.96, O70 1.96, O69 1.97", "H99": "O82 0.97", "Ru103": "10 C at 2.08 to 2.28", "C112": "H126 1.08, C110 1.42, C113 1.43, Ru103 2.18", "C131": "H139 1.09, C132 1.43, C130 1.45, Ru103 2.08"}, "bader_charges_e": {"Ta60": 2.98, "H99": 0.63, "Ru103": 0.68, "C112": -0.15, "C131": -0.18, "sum over the atoms from the gas": 0.07}, "gap_eV": {"r²SCAN+rVV10": 1.83, "HSE06-D3(BJ)": 2.57}, "dipole_e_Å": 0.38}}, "vibrations": {"method": "r²SCAN+rVV10, harmonic, with imaginary wavenumbers written as negative", "moving_atoms": "C16H22Ru", "zero_point_energy_less_the_reactants_eV": 0.06, "wavenumbers_per_cm": [3194, 3191, 3179, 3153, 3152, 3113, 3111, 3102, 3100, 3098, 3097, 3085, 3080, 3069, 3060, 3042, 3026, 3018, 3009, 3003, 2970, 2952, 1544, 1516, 1506, 1502, 1500, 1493, 1484, 1482, 1473, 1469, 1469, 1439, 1427, 1400, 1400, 1399, 1398, 1386, 1370, 1342, 1333, 1328, 1314, 1300, 1283, 1246, 1236, 1215, 1198, 1172, 1146, 1143, 1139, 1103, 1096, 1077, 1074, 1048, 1045, 1025, 1013, 1005, 1001, 969, 954, 953, 928, 924, 906, 905, 900, 876, 862, 856, 853, 837, 818, 809, 702, 671, 657, 647, 592, 569, 530, 510, 483, 452, 437, 434, 425, 393, 386, 376, 349, 328, 307, 293, 268, 245, 208, 197, 172, 164, 151, 128, 110, 90, 68, 59, 51, 50, 45, 34, 29]}, "positions_Å": "O50 4.19 -0.20 12.51; O53 1.61 0.87 13.75; Ta60 3.47 0.37 14.08; O69 4.88 0.76 15.40; O70 3.32 -1.33 15.03; O78 3.55 2.29 13.69; O82 -2.80 4.30 17.66; H99 -1.94 4.29 18.12; Ru103 1.78 2.92 18.57; C104 5.74 3.10 20.14; C105 5.24 3.38 18.73; C106 5.02 4.88 18.52; C107 4.02 2.56 18.35; C108 3.44 1.59 19.21; C109 2.34 0.79 18.79; C110 1.78 0.94 17.50; C111 0.63 0.09 17.03; C112 2.31 1.96 16.68; C113 3.43 2.74 17.08; H114 5.00 3.39 20.89; H115 6.65 3.69 20.32; H116 6.00 2.05 20.28; H117 6.02 3.04 18.04; H118 4.65 5.11 17.53; H119 4.30 5.25 19.25; H120 5.97 5.41 18.67; H121 3.82 1.47 20.21; H122 1.92 0.06 19.47; H123 0.01 0.63 16.31; H124 0.01 -0.22 17.88; H125 1.00 -0.81 16.53; H126 1.80 2.20 15.75; H127 3.84 3.47 16.39; C128 1.34 5.82 19.52; C129 0.38 5.73 18.33; C130 0.21 4.27 17.93; C131 -0.23 3.34 18.95; C132 0.51 3.48 20.17; C133 1.57 4.44 20.11; H134 0.95 6.50 20.29; H135 2.30 6.23 19.19; H136 -0.60 6.15 18.59; H137 0.73 6.31 17.48; H138 -0.17 4.10 16.91; H139 -0.97 2.56 18.82; H140 0.35 2.81 21.01; H141 2.28 4.42 20.94"}, "reactions": [{"sort": "addition of the face's O–H to its chd ligand and its Ru", "equation": "O–H* + Ru(cymene)(chd) → O–Ru(cymene)(chd·H)*", "reacting_bonds": {"where_the_path's_search_began": "at an OH bonded to one Ta, with that group's own hydrogen", "bonds_to_form": ["H98–C130", "Ru103–O97"], "bonds_to_break": ["O97–H98"], "bonds_free_to_break_or_stay": ["Ru103–C130"]}, "outcome": "Two saddles were found on the path.", "doubts": ["Some of these results are doubtful; see the notes after them."], "values": [{"quantity": "barrier, from the bound molecule to the highest saddle", "eV": {"r²SCAN+rVV10": 0.97, "HSE06-D3(BJ)": 1.04, "optB88-vdW": 0.93, "rev-vdW-DF2": 0.91, "ωB97M-V": 1.08}, "agreement": "The slab's 5 methods with dispersion span 0.17 eV, or 18% of r²SCAN+rVV10's value."}, {"quantity": "energy of the highest saddle, from the reactants apart", "eV": {"r²SCAN+rVV10": -0.53, "HSE06-D3(BJ)": -0.68, "optB88-vdW": -0.7, "rev-vdW-DF2": -0.29, "ωB97M-V": -0.55}, "agreement": "The slab's 5 methods with dispersion agree on the sign, and span 0.41 eV, or 77% of r²SCAN+rVV10's value."}, {"quantity": "reaction energy with all the products on the surface, from the reactants apart", "eV": {"r²SCAN+rVV10": -1.17, "HSE06-D3(BJ)": -1.24, "optB88-vdW": -1.4, "rev-vdW-DF2": -0.86, "ωB97M-V": -1.2}, "agreement": "The slab's 5 methods with dispersion agree on the sign, and span 0.54 eV, or 46% of r²SCAN+rVV10's value."}], "notes": ["Where two minima follow each other on the path, the saddle between them wasn't located. They can differ in conformation or in bonding."], "states": [{"state": "the path's start", "is": "a minimum", "energy_eV": -1.5, "lengths_Å": {"H98–C130": 2.34, "Ru103–O97": 3.7, "O97–H98": 0.97, "Ru103–C130": 2.17}, "bonded_neighbours_Å": {"O97": "H98 0.97, Ta76 1.96", "H98": "O97 0.97", "Ru103": "10 C at 2.08 to 2.28", "C130": "H138 1.09, C131 1.45, C129 1.52, Ru103 2.17"}, "bader_charges_e": {"O97": -1.24, "H98": 0.6, "Ru103": 0.68, "C130": -0.18, "sum over the atoms from the gas": 0.07}, "gap_eV": {"r²SCAN+rVV10": 1.83, "HSE06-D3(BJ)": 2.57}, "dipole_e_Å": 0.38}, {"state": "saddle 1", "is": "a saddle", "energy_eV": -0.53, "lengths_Å": {"H98–C130": 1.39, "Ru103–O97": 3.18, "O97–H98": 1.41, "Ru103–C130": 2.27}, "angles_deg": {"O97–H98–C130": 142, "Ru103–C130–H98": 61, "H98–O97–Ru103": 26, "C130–Ru103–O97": 55}, "imaginary_wavenumber_per_cm": 1073, "bonded_neighbours_Å": {"O97": "Ta76 1.84", "H98": "C130 1.39, Ru103 2.01", "Ru103": "H98 2.01, 10 C at 2.08 to 2.31", "C130": "H138 1.09, H98 1.39, C131 1.46, C129 1.53, Ru103 2.27"}, "bader_charges_e": {"O97": -1.13, "H98": 0.32, "Ru103": 0.74, "C130": -0.19, "sum over the atoms from the gas": 0.49}, "gap_eV": {"r²SCAN+rVV10": 2.73, "HSE06-D3(BJ)": 3.55}, "dipole_e_Å": 0.99}, {"state": "intermediate 1", "is": "a minimum", "energy_eV": -0.78, "lengths_Å": {"H98–C130": 1.21, "Ru103–O97": 3.46, "O97–H98": 1.97, "Ru103–C130": 2.3}, "other_bonds_since_the_reactants": "H98–Ru103 formed"}, {"state": "intermediate 2", "is": "a minimum", "energy_eV": -0.93, "lengths_Å": {"H98–C130": 1.2, "Ru103–O97": 3.41, "O97–H98": 2.02, "Ru103–C130": 2.31}, "other_bonds_since_the_reactants": "H98–Ru103 formed"}, {"state": "saddle 2", "is": "a saddle", "energy_eV": -0.6, "lengths_Å": {"H98–C130": 1.1, "Ru103–O97": 2.87, "O97–H98": 2.14, "Ru103–C130": 2.78}, "angles_deg": {"O97–H98–C130": 163, "Ru103–C130–H98": 67, "H98–O97–Ru103": 59, "C130–Ru103–O97": 69}, "imaginary_wavenumber_per_cm": 53, "bonded_neighbours_Å": {"O97": "Ta76 1.81", "H98": "C130 1.10", "Ru103": "9 C at 2.10 to 2.29", "C130": "H138 1.10, H98 1.10, C131 1.51, C129 1.53"}, "bader_charges_e": {"O97": -1.13, "H98": 0.08, "Ru103": 0.82, "C130": 0.01, "sum over the atoms from the gas": 0.79}, "gap_eV": {"r²SCAN+rVV10": 2.64, "HSE06-D3(BJ)": 3.67}, "dipole_e_Å": 1.07}, {"state": "the path's end", "is": "a minimum", "energy_eV": -1.17, "lengths_Å": {"H98–C130": 1.09, "Ru103–O97": 2.08, "O97–H98": 2.78, "Ru103–C130": 3.19}, "bonded_neighbours_Å": {"O97": "Ta76 1.81, Ru103 2.08", "H98": "C130 1.09", "Ru103": "O97 2.08, 9 C at 2.10 to 2.32", "C130": "H98 1.09, H138 1.10, C131 1.52, C129 1.52"}, "bader_charges_e": {"O97": -1.09, "H98": 0.03, "Ru103": 0.93, "C130": 0.03, "sum over the atoms from the gas": 0.77}, "gap_eV": {"r²SCAN+rVV10": 2.27, "HSE06-D3(BJ)": 3.07}, "dipole_e_Å": 0.78, "other_bonds_since_the_reactants": "Ta62–O84 formed"}], "vibrations_at_its_top": {"method": "r²SCAN+rVV10, harmonic, with imaginary wavenumbers written as negative", "moving_atoms": "C16H23ORu", "zero_point_energy_less_the_reactants_eV": -0.05, "wavenumbers_per_cm": [3214, 3185, 3170, 3166, 3152, 3147, 3122, 3114, 3112, 3110, 3096, 3086, 3080, 3079, 3072, 3051, 3018, 3011, 3011, 3006, 2976, 2936, 1549, 1534, 1504, 1496, 1495, 1492, 1485, 1481, 1479, 1474, 1473, 1451, 1436, 1414, 1406, 1397, 1396, 1384, 1381, 1350, 1347, 1341, 1327, 1322, 1294, 1284, 1237, 1234, 1219, 1213, 1177, 1176, 1159, 1135, 1123, 1110, 1105, 1070, 1063, 1040, 1033, 1028, 1019, 1003, 990, 966, 956, 944, 932, 928, 920, 909, 905, 884, 870, 857, 850, 838, 823, 790, 769, 702, 682, 647, 642, 574, 566, 536, 535, 481, 457, 446, 438, 423, 393, 383, 357, 345, 333, 301, 288, 268, 259, 255, 242, 234, 200, 198, 175, 160, 126, 114, 104, 87, 72, 62, 40, 39, 22, 9, -1064]}, "positions_Å": {"saddle 1": "Ta76 1.76 5.79 14.12; O97 2.27 5.38 15.84; H98 1.70 4.93 17.05; Ru103 2.35 3.97 18.68; C104 6.66 4.72 20.29; C105 5.57 5.29 19.38; C106 4.86 6.46 20.04; C107 4.64 4.18 18.93; C108 4.05 3.25 19.84; C109 3.30 2.14 19.37; C110 3.06 1.94 17.98; C111 2.28 0.77 17.49; C112 3.52 2.95 17.11; C113 4.30 4.04 17.58; H114 6.25 4.42 21.26; H115 7.42 5.48 20.48; H116 7.16 3.86 19.84; H117 6.05 5.66 18.47; H118 4.12 6.90 19.36; H119 4.35 6.14 20.95; H120 5.58 7.23 20.31; H121 4.19 3.38 20.90; H122 2.88 1.45 20.09; H123 1.73 1.01 16.58; H124 1.55 0.43 18.23; H125 2.95 -0.07 17.27; H126 3.27 2.91 16.05; H127 4.62 4.79 16.86; C128 1.06 6.68 19.23; C129 0.18 6.26 18.06; C130 0.48 4.80 17.70; C131 0.27 3.85 18.79; C132 0.75 4.28 20.06; C133 1.52 5.48 20.02; H134 0.52 7.37 19.89; H135 1.93 7.24 18.86; H136 -0.88 6.36 18.33; H137 0.35 6.90 17.19; H138 0.05 4.46 16.76; H139 -0.28 2.93 18.66; H140 0.68 3.64 20.93; H141 2.10 5.71 20.91", "the path's end": "Ta76 1.69 5.78 14.26; O97 1.87 5.22 15.98; H98 -0.61 6.12 16.85; Ru103 1.97 4.44 17.91; C104 6.10 2.74 19.47; C105 5.41 3.77 18.56; C106 5.56 5.18 19.11; C107 3.99 3.35 18.31; C108 3.03 3.27 19.36; C109 1.73 2.73 19.15; C110 1.32 2.26 17.87; C111 -0.01 1.61 17.64; C112 2.22 2.49 16.82; C113 3.53 3.03 17.03; H114 5.68 2.78 20.48; H115 7.16 2.97 19.53; H116 5.98 1.73 19.09; H117 5.90 3.74 17.59; H118 5.16 5.91 18.40; H119 5.03 5.31 20.06; H120 6.61 5.40 19.28; H121 3.31 3.60 20.36; H122 1.03 2.67 19.98; H123 -0.29 1.65 16.58; H124 -0.79 2.09 18.23; H125 0.04 0.56 17.93; H126 1.87 2.32 15.81; H127 4.17 3.20 16.16; C128 1.68 7.59 17.85; C129 0.18 7.75 18.01; C130 -0.54 6.41 17.90; C131 0.15 5.33 18.72; C132 1.31 5.69 19.47; C133 2.23 6.49 18.74; H134 2.19 8.52 18.10; H135 1.91 7.40 16.80; H136 -0.02 8.17 19.00; H137 -0.21 8.44 17.27; H138 -1.56 6.56 18.29; H139 -0.50 4.58 19.15; H140 1.54 5.27 20.44; H141 3.19 6.68 19.21"}, "notes_on_the_results": {"doubts": ["By the path's end, Ta62–O84 formed too. The energies include that."]}}, {"sort": "addition of the face's O–H to its cymene ligand and its Ru", "equation": "O–H* + Ru(cymene)(chd) → O–Ru(chd)(cymene·H)*", "reacting_bonds": {"where_the_path's_search_began": "at an OH bonded to two Ta, with that group's own hydrogen", "bonds_to_form": ["H96–C112", "Ru103–O79"], "bonds_to_break": ["O79–H96"], "bonds_free_to_break_or_stay": ["Ru103–C112"]}, "outcome": "Two saddles were found on the path.", "values": [{"quantity": "barrier, from the bound molecule to the highest saddle", "eV": {"r²SCAN+rVV10": 1.59, "HSE06-D3(BJ)": 1.71, "optB88-vdW": 1.42, "rev-vdW-DF2": 1.48, "ωB97M-V": 1.79}, "agreement": "The slab's 5 methods with dispersion span 0.37 eV, or 23% of r²SCAN+rVV10's value."}, {"quantity": "energy of the highest saddle, from the reactants apart", "eV": {"r²SCAN+rVV10": 0.09, "HSE06-D3(BJ)": -0.01, "optB88-vdW": -0.21, "rev-vdW-DF2": 0.28, "ωB97M-V": 0.16}, "agreement": "The slab's 5 methods with dispersion disagree on the sign, and span 0.49 eV, about a value near zero."}, {"quantity": "reaction energy with all the products on the surface, from the reactants apart", "eV": {"r²SCAN+rVV10": -0.51, "HSE06-D3(BJ)": -0.54, "optB88-vdW": -0.79, "rev-vdW-DF2": -0.26, "ωB97M-V": -0.41}, "agreement": "The slab's 5 methods with dispersion agree on the sign, and span 0.53 eV, or 104% of r²SCAN+rVV10's value."}], "states": [{"state": "saddle 2", "is": "a saddle", "energy_eV": 0.09, "lengths_Å": {"H96–C112": 1.14, "Ru103–O79": 3.41, "O79–H96": 2.39, "Ru103–C112": 2.43}, "angles_deg": {"O79–H96–C112": 158, "Ru103–C112–H96": 70, "H96–O79–Ru103": 42, "C112–Ru103–O79": 71}, "imaginary_wavenumber_per_cm": 145, "bonded_neighbours_Å": {"O79": "Ta62 1.96, Ta77 1.99", "H96": "C112 1.14", "Ru103": "10 C at 2.11 to 2.43", "C112": "H126 1.10, H96 1.14, C113 1.48, C110 1.48, Ru103 2.43"}, "bader_charges_e": {"O79": -1.24, "H96": 0.1, "Ru103": 0.72, "C112": -0.02, "sum over the atoms from the gas": 0.8}, "gap_eV": {"r²SCAN+rVV10": 1.86, "HSE06-D3(BJ)": 3.01}, "dipole_e_Å": 1.18}, {"state": "the path's end", "is": "a minimum", "energy_eV": -0.51, "lengths_Å": {"H96–C112": 1.1, "Ru103–O79": 2.24, "O79–H96": 2.93, "Ru103–C112": 2.98}, "bonded_neighbours_Å": {"O79": "Ta62 2.00, Ta77 2.09, Ru103 2.24", "H96": "C112 1.10", "Ru103": "8 C at 2.11 to 2.45, O79 2.24", "C112": "H96 1.10, H126 1.10, C110 1.49, C113 1.49"}, "bader_charges_e": {"O79": -1.25, "H96": 0.02, "Ru103": 0.85, "C112": 0.06, "sum over the atoms from the gas": 0.8}, "gap_eV": {"r²SCAN+rVV10": 2.22, "HSE06-D3(BJ)": 3.23}, "dipole_e_Å": 0.94, "other_bonds_since_the_reactants": "Ru103–C110 parted"}]}, {"sort": "loss of its chd to the gas", "equation": "Ru(cymene)(chd) → Ru(cymene)* + chd", "reacting_bonds": {"where_the_path's_search_began": "at an OH bonded to one Ta", "bonds_to_form": ["Ru103–O100"], "bonds_to_break": ["Ru103–C130", "Ru103–C131", "Ru103–C132", "Ru103–C133"]}, "outcome": "4 saddles were found on the path. DFT relaxed another start at this site to a minimum with the by-product still adsorbed, and that gives the products on the surface. No way to it was joined. The by-product was then taken away and the rest relaxed by DFT, with no saddle for its leaving searched for.", "doubts": ["Some of these results are doubtful; see the notes after them."], "values": [{"quantity": "barrier, from the bound molecule to the highest saddle", "eV": {"r²SCAN+rVV10": 2.44, "HSE06-D3(BJ)": 2.83, "optB88-vdW": 2.25, "rev-vdW-DF2": 2.39}, "agreement": "The slab's 4 methods with dispersion span 0.58 eV, or 24% of r²SCAN+rVV10's value."}, {"quantity": "energy of the highest saddle, from the reactants apart", "eV": {"r²SCAN+rVV10": 0.94, "HSE06-D3(BJ)": 1.11, "optB88-vdW": 0.62, "rev-vdW-DF2": 1.19}, "agreement": "The slab's 4 methods with dispersion agree on the sign, and span 0.57 eV, or 61% of r²SCAN+rVV10's value."}, {"quantity": "reaction energy with all the products on the surface, from the reactants apart", "eV": {"r²SCAN+rVV10": 0.66, "HSE06-D3(BJ)": 0.47, "optB88-vdW": 0.32, "rev-vdW-DF2": 0.9}, "agreement": "The slab's 4 methods with dispersion agree on the sign, and span 0.58 eV, or 88% of r²SCAN+rVV10's value."}, {"quantity": "reaction energy with the by-product in the gas, from the reactants apart", "eV": {"r²SCAN+rVV10": 1.57, "HSE06-D3(BJ)": 1.53, "optB88-vdW": 1.38, "rev-vdW-DF2": 1.71}, "agreement": "The slab's 4 methods with dispersion agree on the sign, and span 0.33 eV, or 21% of r²SCAN+rVV10's value."}, {"quantity": "desorption energy of the by-product, which includes the surface's relaxation afterwards, with no barrier searched for", "eV": {"r²SCAN+rVV10": 0.91, "HSE06-D3(BJ)": 1.05, "optB88-vdW": 1.05, "rev-vdW-DF2": 0.8}, "agreement": "The slab's 4 methods with dispersion agree on the sign, and span 0.25 eV, or 27% of r²SCAN+rVV10's value."}], "notes": ["Where two minima follow each other on the path, the saddle between them wasn't located. They can differ in conformation or in bonding.", "HSE06-D3(BJ)'s values are less sure, since the program warned of saddle 3, saddle 4, the path's end and the surface after the step (gap may close)."], "states": [{"state": "saddle 4", "is": "a saddle", "energy_eV": 0.94, "lengths_Å": {"Ru103–O100": 2.17, "Ru103–C130": 4.97, "Ru103–C131": 4.62, "Ru103–C132": 3.51, "Ru103–C133": 2.75}, "angles_deg": {"C130–Ru103–O100": 95, "C131–Ru103–O100": 102, "C132–Ru103–O100": 99, "C133–Ru103–O100": 79}, "imaginary_wavenumber_per_cm": 76, "bonded_neighbours_Å": {"O100": "H101 0.96, Ta83 2.07, Ru103 2.17", "Ru103": "O97 2.13, O100 2.17, C113 2.16, C109 2.16, C110 2.17, C107 2.18, C108 2.19, C112 2.23", "C130": "H138 1.08, C131 1.35, C129 1.50", "C131": "H139 1.09, C130 1.35, C132 1.44", "C132": "H140 1.08, C133 1.36, C131 1.44", "C133": "H141 1.08, C132 1.36, C128 1.50"}, "bader_charges_e": {"O100": -1.2, "Ru103": 0.95, "C130": -0.09, "C131": -0.07, "C132": -0.05, "C133": -0.09}, "moments_muB": {"cell": 0.0, "Ru103": -0.66, "Ta76": 0.15, "C130": -0.13, "C132": -0.12}, "gap_eV": {"r²SCAN+rVV10": 0.15, "HSE06-D3(BJ)": 0.35}, "dipole_e_Å": 0.9, "other_bonds_since_the_reactants": "O97–Ru103 formed"}, {"state": "the products together on the surface", "bonded_neighbours_Å": {"O100": "H101 0.96, Ta83 2.02, Ru103 2.04", "Ru103": "O100 2.04, O97 2.19, C113 2.14, C112 2.17, C107 2.18, C110 2.19, C108 2.27, C109 2.33", "C130": "H138 1.09, C131 1.34, C129 1.50", "C131": "H139 1.09, C130 1.34, C132 1.46", "C132": "H140 1.09, C133 1.34, C131 1.46", "C133": "H141 1.09, C132 1.34, C128 1.50"}, "bader_charges_e": {"O100": -1.17, "Ru103": 0.68, "C130": -0.04, "C131": -0.06, "C132": -0.06, "C133": -0.07}, "gap_eV": {"r²SCAN+rVV10": 1.11, "HSE06-D3(BJ)": 1.8}, "dipole_e_Å": 0.85}, {"state": "the product without its by-product", "bonded_neighbours_Å": {"O100": "H101 0.96, Ta83 2.02, Ru103 2.04", "Ru103": "O100 2.04, O97 2.19, C113 2.14, C112 2.16, C107 2.18, C110 2.19, C108 2.28, C109 2.33"}, "bader_charges_e": {"O100": -1.17, "Ru103": 0.68}, "gap_eV": {"r²SCAN+rVV10": 1.15, "HSE06-D3(BJ)": 1.85}, "dipole_e_Å": 0.82}], "notes_on_the_results": {"doubts": ["Another proposed path, which might be lower, came to nothing in DFT. The path has a hump, at which no saddle was found."]}}], "rates": {"about": "Rates are by transition-state theory, from each named method's energies on r²SCAN+rVV10's structures, with a value for each temperature. The spread is the range of the methods' logarithms. rev-vdW-DF2 and optB88-vdW are close kin, so their agreement shows little. Gases are ideal, with their translation, rigid rotation, symmetry number and spin. Calculated vibrations are r²SCAN+rVV10's harmonic ones, of the whole molecule and of the surface's light atoms that it engages. A small imaginary one counts as real, and any under 50 cm⁻¹ is raised to that. Estimated vibrations come from a rule of ours, which turns a gas's rigid motions into soft vibrations and is fitted to calculated ones, so their prefactors are only typical ones. On 919 calculated states, most of them outside that fit, it misses the free energy's thermal part by 12% on average (about 13-fold in a rate at 280 °C), and by far more with bulky ligands, so it's shifted to match a like calculated state where there is one. Every site is taken to cover 0.2 nm², to match the calculated one, to ignore its neighbours and to trap each molecule that strikes it while it's empty. Desorption follows from that by detailed balance. “At once” marks a constant over kT/h, about 10¹³ s⁻¹, where this theory fails and no spread is given. A reaction's rate is how fast an unreacted site is converted for good, if that were its only reaction. A product can fall back until its by-product leaves, or until a further step uses it up, which is assumed to take a second. Only the time that a site spends unreacted is counted, so a rate can exceed that step's. The rate includes the wait for a molecule, so it can't exceed the collisions, and methods that all reach that limit may still differ on the barrier. Tunnelling, other conformers and a weakly bound molecule's free gliding are left out, so the spread isn't the whole error. These are single steps on an ideal face, and not rates of growth.", "celsius": [150, 250, 350, 450], "gas_pressure_Pa": 10, "log10_collisions_with_a_site_per_second": [4.2, 4.1, 4.1, 4.0], "the_whole_molecule": {"vibrations": "calculated", "entropy_of_adsorption_J_per_mol_K_at_250_C_and_1_bar": -214, "desorption": {"log10_prefactor_per_second_at_250_C": 19.1, "arrhenius_activation_energy_eV_at_250_C": {"r²SCAN+rVV10": 1.37, "rev-vdW-DF2": 1.07, "optB88-vdW": 1.51, "HSE06-D3(BJ)": 1.59, "ωB97M-V": 1.51}, "log10_rate_constant_per_second": {"r²SCAN+rVV10": [2.7, 5.9, 8.0, 9.5], "rev-vdW-DF2": [6.3, 8.7, 10.4, 11.6], "optB88-vdW": [1.1, 4.6, 6.9, 8.5], "HSE06-D3(BJ)": [0.1, 3.7, 6.2, 7.9], "ωB97M-V": [1.1, 4.6, 6.9, 8.6], "spread": [6.2, 5.0, 4.2, 3.7]}}, "log10_share_of_sites_taken_if_it_did_not_react": {"r²SCAN+rVV10": [0.0, -1.7, -3.9, -5.4], "rev-vdW-DF2": [-2.1, -4.6, -6.3, -7.5], "optB88-vdW": [0.0, -0.6, -2.8, -4.5], "HSE06-D3(BJ)": [0.0, -0.1, -2.1, -3.9], "ωB97M-V": [0.0, -0.6, -2.8, -4.5], "spread": [2.1, 4.5, 4.2, 3.6]}}, "reactions": [{"equation": "O–H* + Ru(cymene)(chd) → O–Ru(cymene)(chd·H)*", "note": "By r²SCAN+rVV10 at 150 °C its product mostly falls back, so its rate rests on the assumed further step, and would be higher if that is quicker.", "vibrations": "calculated", "over_its_transition_state_from_the_bound_molecule": {"log10_prefactor_per_second_at_250_C": 12.0, "arrhenius_activation_energy_eV_at_250_C": {"r²SCAN+rVV10": 0.86, "rev-vdW-DF2": 0.8, "optB88-vdW": 0.82, "HSE06-D3(BJ)": 0.93, "ωB97M-V": 0.97}, "log10_rate_constant_per_second": {"r²SCAN+rVV10": [1.7, 3.7, 5.0, 6.0], "rev-vdW-DF2": [2.5, 4.3, 5.5, 6.4], "optB88-vdW": [2.2, 4.1, 5.4, 6.3], "HSE06-D3(BJ)": [1.0, 3.1, 4.5, 5.5], "ωB97M-V": [0.5, 2.7, 4.2, 5.3], "spread": [2.0, 1.6, 1.3, 1.1]}}, "log10_reverse_rate_constant_per_second": {"r²SCAN+rVV10": [7.9, 9.0, 9.8, 10.3], "rev-vdW-DF2": [8.8, 9.7, 10.4, 10.9], "optB88-vdW": [7.3, 8.5, 9.4, 10.0], "HSE06-D3(BJ)": [8.9, 9.8, 10.4, 10.9], "ωB97M-V": [7.9, 9.0, 9.7, 10.3], "spread": [1.6, 1.3, 1.0, 0.9]}, "log10_rate_of_first_reaching_its_product_per_site_per_second": {"r²SCAN+rVV10": [1.7, 2.0, 1.1, 0.6], "rev-vdW-DF2": [0.4, -0.3, -0.8, -1.1], "optB88-vdW": [2.2, 3.4, 2.5, 1.8], "HSE06-D3(BJ)": [1.0, 2.9, 2.4, 1.6], "ωB97M-V": [0.5, 2.1, 1.3, 0.7], "spread": [1.8, 3.7, 3.3, 2.9]}, "log10_rate_per_site_per_second_if_it_were_the_only_reaction": {"r²SCAN+rVV10": [-6.2, -7.1, -8.6, -9.8], "rev-vdW-DF2": [-8.4, -10.0, -11.1, -11.9], "optB88-vdW": [-5.1, -5.0, -6.8, -8.2], "HSE06-D3(BJ)": [-7.9, -6.9, -8.1, -9.3], "ωB97M-V": [-7.4, -6.9, -8.4, -9.6], "spread": [3.3, 5.0, 4.3, 3.7]}}, {"equation": "O–H* + Ru(cymene)(chd) → O–Ru(chd)(cymene·H)*", "note": "By r²SCAN+rVV10 at 150 °C its product mostly falls back, so its rate rests on the assumed further step, and would be higher if that is quicker.", "vibrations": "calculated and estimated", "over_its_transition_state_from_the_bound_molecule": {"log10_prefactor_per_second_at_250_C": 12.0, "log10_rate_constant_per_second": {"r²SCAN+rVV10": [-6.2, -2.7, -0.4, 1.3], "rev-vdW-DF2": [-4.9, -1.7, 0.5, 2.1], "optB88-vdW": [-4.2, -1.1, 1.0, 2.5], "HSE06-D3(BJ)": [-7.8, -4.0, -1.4, 0.4], "ωB97M-V": [-8.7, -4.7, -2.1, -0.1], "spread": [4.5, 3.6, 3.1, 2.6]}}, "log10_rate_per_site_per_second_if_it_were_the_only_reaction": {"r²SCAN+rVV10": [-14.0, -13.4, -14.0, -14.4], "rev-vdW-DF2": [-15.6, -15.8, -16.0, -16.1], "optB88-vdW": [-12.3, -10.9, -11.7, -12.4], "HSE06-D3(BJ)": [-16.3, -13.7, -13.8, -14.2], "ωB97M-V": [-16.8, -14.5, -14.8, -15.1], "spread": [4.5, 4.9, 4.3, 3.7]}}, {"equation": "Ru(cymene)(chd) → Ru(cymene)* + chd", "vibrations": "calculated", "over_its_transition_state_from_the_bound_molecule": {"log10_prefactor_per_second_at_250_C": 13.9, "arrhenius_activation_energy_eV_at_250_C": {"r²SCAN+rVV10": 2.44, "rev-vdW-DF2": 2.39, "optB88-vdW": 2.25, "HSE06-D3(BJ)": 2.83}, "log10_rate_constant_per_second": {"r²SCAN+rVV10": [-15.2, -9.7, -5.9, -3.1], "rev-vdW-DF2": [-14.6, -9.1, -5.4, -2.8], "optB88-vdW": [-13.0, -7.8, -4.3, -1.8], "HSE06-D3(BJ)": [-19.9, -13.4, -9.0, -5.9], "spread": [6.9, 5.6, 4.7, 4.1]}}, "log10_reverse_rate_constant_per_second": {"r²SCAN+rVV10": [9.5, 10.1, 10.5, 10.8], "rev-vdW-DF2": [9.5, 10.1, 10.5, 10.8], "optB88-vdW": [9.3, 10.0, 10.4, 10.7], "HSE06-D3(BJ)": [5.3, 6.7, 7.6, 8.3], "spread": [4.2, 3.4, 2.9, 2.5]}, "desorption_of_its_by_product": {"log10_prefactor_per_second_at_250_C": 16.4, "arrhenius_activation_energy_eV_at_250_C": {"r²SCAN+rVV10": 0.8, "rev-vdW-DF2": 0.69, "optB88-vdW": 0.95, "HSE06-D3(BJ)": 0.94}, "log10_rate_constant_per_second": {"r²SCAN+rVV10": [6.8, 8.7, 9.9, 10.7], "rev-vdW-DF2": [8.1, 9.7, 10.8, 11.5], "optB88-vdW": [5.1, 7.3, 8.7, 9.7], "HSE06-D3(BJ)": [5.1, 7.3, 8.7, 9.7], "spread": [3.0, 2.4, 2.1, 1.8]}}, "log10_chance_that_a_colliding_molecule_reacts_before_it_leaves": {"r²SCAN+rVV10": [-20.6, -16.9, -14.6, -12.9], "rev-vdW-DF2": [-22.2, -18.4, -16.0, -14.4], "optB88-vdW": [-18.3, -15.1, -12.9, -11.4], "HSE06-D3(BJ)": [-20.3, -17.3, -15.3, -13.8], "spread": [3.9, 3.3, 3.1, 3.0]}, "log10_rate_per_site_per_second_if_it_were_the_only_reaction": {"r²SCAN+rVV10": [-17.9, -12.8, -10.5, -8.9], "rev-vdW-DF2": [-18.1, -14.3, -11.9, -10.4], "optB88-vdW": [-17.2, -11.1, -8.9, -7.3], "HSE06-D3(BJ)": [-20.3, -13.7, -11.2, -9.8], "spread": [3.1, 3.2, 3.0, 3.1]}}]}, "run_times": ["placing of the adsorbate's starts, by geometry alone: 9 s on 4 vCPUs (Intel Xeon).", "relaxations with a learned potential, and not DFT, 2 runs (141 atoms): 2 to 73 s each on one shared H100.", "anneals by molecular dynamics, and relaxations with a learned potential, and not DFT, 4 runs (127 to 141 atoms): 15 to 58 s each on one shared H100.", "search for poses with the learned potential PET-MAD-S 1.6.0 and D3 (141 atoms): 1,356 s on 16 vCPUs (AMD EPYC).", "r²SCAN+rVV10 relaxation, with the learned potential PET-MAD choosing the steps, 16 runs (102 to 141 atoms): 52 to 781 s each on 16 vCPUs (AMD EPYC, Intel Xeon).", "r²SCAN+rVV10 single point, with a search for lower electronic states, 39 runs (102 to 141 atoms): 98 to 915 s each on 16 vCPUs (AMD EPYC, Intel Xeon).", "r²SCAN+rVV10 relaxation of a molecule in the DFT code, with the learned potential PET-MAD choosing the steps (39 atoms): 61 s on 16 vCPUs (AMD EPYC).", "r²SCAN+rVV10 single point of a molecule in the DFT code, with a search for lower electronic states (39 atoms): 84 s on 16 vCPUs (AMD EPYC).", "search for the step's paths with the learned potential PET-MAD and D3(BJ), 3 runs (141 atoms): 4,534 to 5,914 s each on 32 vCPUs (AMD EPYC).", "first guesses at the step's saddles with the learned potential PET-MAD and D3(BJ), 3 runs (141 atoms): 430 to 618 s each on 16 vCPUs (AMD EPYC).", "searches for saddles and their ends with a learned potential, and not DFT, 9 runs (141 atoms): 33 to 710 s each on one shared H100.", "turning groups about their bonds, with no energies, 3 runs: 3 to 7 s each on 4 vCPUs (Intel Xeon).", "checks of the proposed structures with the learned potential PET-MAD and D3(BJ), 3 runs (141 atoms): 432 to 807 s each on 8 vCPUs (AMD EPYC).", "r²SCAN+rVV10 search for saddles and their ends in the DFT code, with the learned potential PET-MAD choosing the steps, 4 runs (141 atoms): 3,578 to 23,637 s each on 32 vCPUs (AMD EPYC, Intel Xeon).", "r²SCAN+rVV10 search for saddles and their ends in the DFT code, with the learned potential PET-MAD choosing the steps, 4 runs (141 atoms): 2,186 to 10,681 s each on 16 vCPUs (AMD EPYC, Intel Xeon).", "r²SCAN+rVV10 relaxation of a molecule in the DFT code, with the learned potential PET-MAD choosing the steps (14 atoms): 161 s on 8 vCPUs (Intel Xeon).", "r²SCAN+rVV10 single point of a molecule in the DFT code, with a search for lower electronic states (14 atoms): 32 s on 8 vCPUs (AMD EPYC).", "rev-vdW-DF2 single point of a molecule in the DFT code, with a search for lower electronic states (39 atoms): 70 s on 16 vCPUs (Intel Xeon).", "optB88-vdW single point of a molecule in the DFT code, with a search for lower electronic states (39 atoms): 42 s on 16 vCPUs (AMD EPYC).", "HSE06-D3(BJ) single point of a molecule in the DFT code, with a search for lower electronic states (39 atoms): 14 s on one H200.", "rev-vdW-DF2 single point of a molecule in the DFT code, with a search for lower electronic states (14 atoms): 29 s on 8 vCPUs (Intel Xeon).", "optB88-vdW single point of a molecule in the DFT code, with a search for lower electronic states (14 atoms): 23 s on 8 vCPUs (AMD EPYC).", "HSE06-D3(BJ) single point of a molecule in the DFT code, with a search for lower electronic states (14 atoms): 39 s on 8 vCPUs (Intel Xeon).", "rev-vdW-DF2 single point, with a search for lower electronic states, 3 runs (102 to 141 atoms): 52 to 107 s each on 16 vCPUs (AMD EPYC).", "optB88-vdW single point, with a search for lower electronic states, 3 runs (102 to 141 atoms): 84 to 108 s each on 16 vCPUs (AMD EPYC, Intel Xeon).", "HSE06-D3(BJ) single point, with a search for lower electronic states (102 atoms): 20 s on one H200.", "rev-vdW-DF2 single points on 7 structures in the DFT code, with a search for lower electronic states (141 atoms): 1,662 s on 16 vCPUs (Intel Xeon).", "optB88-vdW single points on 7 structures in the DFT code, with a search for lower electronic states (141 atoms): 971 s on 16 vCPUs (AMD EPYC).", "HSE06-D3(BJ) single points on 7 structures in the DFT code, with a search for lower electronic states (141 atoms): 11,506 s on 16 vCPUs (Intel Xeon).", "ωB97M-V single point of a molecule in the DFT code, with a search for lower electronic states (39 atoms): 25 s on one H200.", "ωB97M-V single point, with a search for lower electronic states (102 atoms): 54 s on one H200.", "rev-vdW-DF2 single points on 4 structures in the DFT code, with a search for lower electronic states, 2 runs (141 atoms): 395 to 1,134 s each on 16 vCPUs (Intel Xeon).", "optB88-vdW single points on 4 structures in the DFT code, with a search for lower electronic states, 2 runs (141 atoms): 322 to 605 s each on 16 vCPUs (AMD EPYC, Intel Xeon).", "HSE06-D3(BJ) single points on 4 structures in the DFT code, with a search for lower electronic states, 2 runs (141 atoms): 4,483 to 5,102 s each on 16 vCPUs (Intel Xeon).", "ωB97M-V single points on 4 structures in the DFT code, with a search for lower electronic states (141 atoms): 15,739 s on 16 vCPUs (Intel Xeon).", "a run of the DFT code that needed more memory (141 atoms): 4,111 s on 16 vCPUs (Intel Xeon).", "ωB97M-V single points on 4 structures in the DFT code, with a search for lower electronic states (141 atoms): 15,616 s on 32 vCPUs (Intel Xeon).", "r²SCAN+rVV10 force constants by finite differences in the DFT code, 46 runs (39 to 141 atoms): 468 to 3,604 s each on 16 vCPUs (AMD EPYC, Intel Xeon).", "r²SCAN+rVV10 force constants by finite differences in the DFT code (14 atoms): 838 s on 8 vCPUs (Intel Xeon).", "HSE06-D3(BJ) single point, with a search for lower electronic states, 2 runs (127 to 141 atoms): 696 to 697 s each on 16 vCPUs (AMD EPYC)."]}